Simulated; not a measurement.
{"formula": "PrCrTeO6", "space_group": "P-31c", "property": "relaxed structure and formation energy", "method": {"name": "r²SCAN+U (U = 1 eV on Cr)", "program": "our DFT code", "known_error": "On oxides and halides with a U in our tests, it missed measured formation enthalpies by 0.03 eV per atom and volumes by 1% on average. Its competing phases and elements may have used any of our builds. Put on one zero, their energies agreed within 0.13 meV per atom in nine of ten, but about one magnetic run in fifty ended in another state."}, "notes": ["A learned potential took the relaxation's first steps, and DFT finished it. No distortion of lower symmetry was looked for, except any that an order of spins or orbitals brings, so the crystal may be unstable against one.", "The values with spin–orbit coupling rest on a further run, with no atom moved and the spins started along c. All the others leave it out.", "The hull is built from a list of measured and predicted phases of these elements, in the same method. Most of those were relaxed by a learned potential and then loosely by DFT, which in a few left the potential's cell as it was.", "The energies of the metals with a U, and of O₂, F₂ and Cl₂, each have a shift that is fitted to measured formation enthalpies.", "Our list of phases has no other structure of this formula, so none was compared.", "Pr is calculated as trivalent, with its 4f electrons held in the core, so their moment and levels are left out. Its PAW file is pslibrary's, regenerated with an added f projector that was set by agreement with VASP.", "Holding 4f in the core leaves false steps in formation energy from one lanthanide to the next. In our tests against measurement, and relative to La₂O₃, the sesquioxides in plain r²SCAN are bound too weakly by 0.4 eV for each Pr, 0.25 for Nd and 0.1 for Sm, and too strongly by up to 0.1 for Tb to Er and 0.2 for Tm. Gd's and Lu's, with 4f in the valence, are 0.15 and 0.2 too weak on that scale. The steps are smaller in alloys. The energy above the hull mostly cancels these steps. A frozen 4f shell overstates the lanthanides' contraction. In our r²SCAN tests against measured cells, insulators' volumes were typically 2% too large with Pr or Nd and 1 to 2% too small with Dy to Tm, against 0.5% too large with Y, La or Lu. Pr's filled 4f level can really lie above the anions' bands, and narrow the gap greatly. Pr₂O₃'s measured optical gap is 3.9 eV (quoted by Boust et al., arXiv:2110.00400), while in our test HSE06 gave 5.3 with Pr's 4f shell frozen.", "Its gap is called direct or indirect in the zone of the magnetic cell, which is twice as large as the crystal's primitive cell and folds its bands.", "In our tests on oxides, the gap in r²SCAN with a U missed measured ones by 0.5 eV on average, and was about as often too wide as too narrow.", "Its values with spin–orbit coupling are our DFT code's without it, plus the changes that VASP finds in r²SCAN+U, since our DFT code can't add it with our PAW files that hold 4f electrons in the core.", "r²SCAN+U can choose the wrong magnetic order, or give one to a crystal that really has none."], "structure": {"cell": {"a": 5.167, "c": 10.298}, "sites": [["Pr", "2b", 0, 0, 0], ["Cr", "2c", "1/3", "2/3", 0.25], ["Te", "2d", "2/3", "1/3", 0.25], ["O", "12i", 0.0089, 0.3747, 0.6452]], "relaxed_in": "r²SCAN+U (U = 1 eV on Cr)", "before_relaxation": {"source": "a calculated one from the Materials Project", "space_group": "P-31c", "cell": {"a": 5.225, "c": 10.342}, "sites": [["Pr", "2b", 0, 0, 0], ["Cr", "2c", "1/3", "2/3", 0.25], ["Te", "2d", "2/3", "1/3", 0.25], ["O", "12i", 0.01, 0.3739, 0.6439]]}}, "values": {"formation_energy_eV_per_atom": -2.362, "energy_above_hull_meV_per_atom": 0, "band_gap_eV": 3.16, "gap_is_direct": false, "least_direct_gap_eV": 3.27, "density_g_per_cm3": 5.81, "volume_Å3_per_atom": 13.23, "magnetic_order_without_4f_moments": "antiferromagnetic", "kind_of_order_is_decided_in_this_method": true, "net_moment_without_4f_moments_μB_per_formula_unit": 0.0, "formation_energy_with_spin_orbit_eV_per_atom": -2.353, "band_gap_with_spin_orbit_eV": 3.16, "dimensions_of_bonding": 3, "is_polar": false, "nearest_neighbours_Å": {"Te–O": 1.93, "Cr–O": 1.99, "Pr–O": 2.43}, "neighbours": {"Pr": "6 O at 2.43 Å [PrO₆ octahedron, angles 86 to 94°]", "Cr": "6 O at 1.99 Å [CrO₆ octahedron, angles 79 to 95°]", "Te": "6 O at 1.93 Å [TeO₆ octahedron, angles 82 to 95°]", "O": "1 Te at 1.93 Å, 1 Cr at 1.99 Å (Te–O–Cr 99°) and 1 Pr at 2.43 Å"}, "shortest_distances_of_other_pairs_Å": {"Pr–Cr": 3.94}, "lowest_mixture_of_other_formulas": [{"formula": "Cr2TeO6", "space_group": "P4_2/mnm", "share_of_atoms": 0.5, "formation_energy_eV_per_atom": -1.906}, {"formula": "Pr2TeO6", "space_group": "P2_12_12_1", "share_of_atoms": 0.5, "formation_energy_eV_per_atom": -2.773, "structure_is_from": "the Materials Project"}], "energy_above_that_mixture_meV_per_atom": -23}, "notes_on_the_results": {"notes": ["Through its 6 O, Pr shares corners with 6 Cr and 6 Te. Through its 6 O, Cr shares edges with 3 Te, and corners with 6 Pr. Through its 6 O, Te shares edges with 3 Cr, and corners with 6 Pr.", "The formation energy is relative to double hcp Pr, Cr's fitted energy, trigonal Te and O₂'s fitted energy.", "The relaxed crystal is itself among the listed phases, one from the Materials Project, and the Materials Project or the COD lists a sample in its space group.", "Occupations of the d shells' natural orbitals, out of 1 for each spin, with U = 1 eV on Cr: Cr, majority 0.98 × 3, 0.30 × 2 and minority 0.24 × 2, 0.09 × 2, 0.07.", "In VASP's r²SCAN+U, the gap with spin–orbit coupling is 3.09 eV, against 3.09 eV without it."]}, "run_times": {"relaxation_and_ground_state": ["The learned potential PET-OMat, first guess at the structure, which DFT may not use (18 atoms): 10 s on 4 vCPUs (AMD EPYC).", "Our DFT code, r²SCAN+U single point, 5 runs (18 atoms, spin-polarised): from 12 s to 42 s (both of those: 48 k-points, light settings) on 4 vCPUs, summing to 2.1 min.", "Our DFT code, r²SCAN+U single point, 7 runs (spin-polarised): from 11 s (18 atoms, 196 k-points) to 52 s (36 atoms, 128 k-points) on 16 vCPUs, summing to 2.8 min.", "Our DFT code, r²SCAN+U relaxation (18 atoms, 48 k-points, spin-polarised, 6 steps): 10 s on 16 vCPUs (AMD EPYC).", "Our DFT code, r²SCAN+U single point (18 atoms, 48 k-points, light settings): 8 s on 4 vCPUs (AMD EPYC).", "Our DFT code, r²SCAN+U single point with band energies, 3 runs (36 atoms, 128 k-points, spin-polarised): from 54 s (bands at 74 k-points) to 97 s (bands at 10 k-points) on 16 vCPUs (AMD EPYC), summing to 3.5 min."]}}